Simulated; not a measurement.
{"formula": "Mn2Sn", "space_group": "Pnma", "property": "altermagnetism and spin splitting", "method": {"name": "r²SCAN", "program": "dft", "known_error": "Its classing of a given order agreed with a second analysis for all 137 antiferromagnets in our tests, so it is as sure as the calculated order and structure."}, "notes": ["The values leave out spin–orbit coupling.", "The remaining notes are on the crystal's structure and ground state.", "A non-collinear magnetic order, of which none was calculated, may be lower.", "r²SCAN can give a metal moments that are too large, or that the real one lacks, and can choose the wrong order.", "r²SCAN's large moments on Mn made several metals' volumes over 5% too large in our tests."], "caution": "The crystal's structure or ground state is in some doubt; see the notes after the results.", "values": {"is_altermagnet": false, "largest_spin_moment_within_a_sphere_μB": 3.85, "best_other_order_less_best_altermagnet_meV_per_magnetic_atom": -34}, "structure": {"cell": {"a": 5.761, "b": 4.146, "c": 8.657}, "sites": [["Mn", "4c", 0.0954, 0.25, 0.2417], ["Mn", "4c", 0.139, 0.25, 0.5712], ["Sn", "4c", 0.1581, 0.25, 0.898]], "relaxed_in": "r²SCAN", "starting_structure": "a calculated one from the Open Quantum Materials Database"}, "ground_state": {"method": "r²SCAN", "program": "dft", "energy_above_hull_meV_per_atom": 47, "magnetic_order": "antiferromagnetic"}, "notes_on_the_results": {"notes": ["In the calculated order, spins are opposed in half of the Mn1–Mn2 pairs at 2.86 Å and in half of the Mn1–Mn1 pairs at 2.88 Å. An element's sites are numbered as they come in the structure. The real crystal's pattern can be another.", "It isn't an altermagnet, since a translation takes one spin's atoms to the other's, which makes the two spins' bands the same at every k-point. Of the orders that were searched, the best altermagnet lies 34 meV per Mn higher. That compares the best order of each sort on the structure and k-points of the search's rougher runs, and so leaves out what each gains by relaxing.", "The remaining notes are on the crystal's structure and ground state.", "In its magnetic order, a distortion shifts atoms by up to 0.03 Å, which is averaged out in the structure that is given."]}}